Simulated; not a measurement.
{"formula": "MgMn2Ni9", "space_group": "P4/mmm", "property": "magnetic ground state among collinear orders", "method": {"name": "r²SCAN", "program": "dft", "known_error": "On metals of V to Ni other than oxides and halides in our tests, it told rightly whether a magnet has a net moment or is an antiferromagnet in 82 of 96, made strong magnets' net moments 14% too large on average, and gave moments to 13 of 22 that have no magnetic order. Its competing phases and elements may have used any of our builds. Put on one zero, their energies agreed within 0.13 meV per atom in nine of ten, but about one magnetic run in fifty ended in another state."}, "notes": ["The moments are spins alone, and a site's is that within a sphere whose radius is about 0.4 of its atom's shortest bond.", "A label such as Ni1 counts that element's sites, in the structure's order.", "Moments that are too large can reverse the polarisation's sign, as they do in iron.", "In our tests r²SCAN made most magnetic metals' net moments too large, a few by over half. A weak moment can be several times too large, and even a large one may not be real."], "caution": "Some of these results are doubtful; see the notes after them.", "structure": {"cell": {"a": 3.569, "c": 10.67}, "sites": [["Mg", "1a", 0, 0, 0], ["Mn", "2g", 0, 0, 0.3347], ["Ni", "1c", 0.5, 0.5, 0], ["Ni", "2e", 0, 0.5, 0.5], ["Ni", "2h", 0.5, 0.5, 0.3352], ["Ni", "4i", 0, 0.5, 0.1717]], "relaxed_in": "r²SCAN", "starting_structure": "a calculated one from the Alexandria database"}, "values": {"magnetic_order": "ferromagnetic", "kind_of_order_is_decided_in_this_method": true, "net_moment_μB_per_formula_unit": 11.92, "magnetisation_T": 1.02, "site_moments_μB": {"Mg": -0.04, "Mn": 3.51, "Ni1": 0.43, "Ni2": 0.74, "Ni3": 0.7, "Ni4": 0.57}, "spin_polarisation_at_fermi_level_percent": -33, "list_of_orders": [{"order": "parallel spins", "energy_meV_per_magnetic_atom": 0}, {"order": "spins opposed in none of the Mn–Mn pairs at 3.53 Å, none at 3.57 Å and 1/5 at 7.14 Å", "energy_meV_per_magnetic_atom": 9.0}, {"order": "spins opposed in none of the Mn–Mn pairs at 3.53 Å, 1/4 at 3.57 Å and 2/5 at 7.14 Å", "energy_meV_per_magnetic_atom": 38}, {"order": "spins opposed in all of the Mn–Mn pairs at 3.53 Å, none at 3.57 Å and none at 7.14 Å", "energy_meV_per_magnetic_atom": 41}]}, "ground_state": {"method": "r²SCAN", "program": "dft", "energy_above_hull_meV_per_atom": 38}, "notes_on_the_results": {"notes": ["By their coarse meshes of k-points, the list's energies can be several meV off.", "The polarisation is averaged over about 0.1 eV, and is negative since it favours the minority spin.", "This is the lowest state found from 14 collinear starts. The list's distances and energies, per magnetic atom, are from rougher runs with fewer k-points, on the structure relaxed from parallel spins. With the two compared states relaxed and with the full k-points, the best other state lies 7.5 meV per magnetic atom higher. The list leaves out further states, from +59 up. The atoms that count as magnetic here are all of the Mn and 8/9 of the Ni."]}}